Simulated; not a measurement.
{"formula": "Sn6SbAs2Te3", "space_group": "C2/m", "property": "optical response and colour of a metal", "method": {"name": "r²SCAN+rVV10", "program": "dft", "known_error": "In our tests on 21 metals, its reflectance near 633 nm missed the measured one by 4 percentage points in the median, but by 19 to 28 in copper, TiN and AuAl₂, and in an earlier test by 38 in VN."}, "notes": ["The spectrum is that of independent particles, without local fields or spin–orbit coupling. The free electrons' damping isn't calculated, but taken as 0.1 eV. The transitions between bands are smeared by 0.1 eV, and their lifetimes, which would smooth peaks and dips, are left out.", "A reflectance is a flat surface's at normal incidence, and the colour is that of its mirror reflection in daylight. They and ε are means over polarisations. The film is free-standing and has that mean ε, and the sunlight is AM1.5G. The sphere is far smaller than the wavelength, and a value for a range is a mean over photon energy. The dip is the lowest clear local minimum from 390 to 750 nm, and its place is only rough.", "The lowest plasmon is taken as the first energy at which ε₁ rises through zero with an ε₂ under 2, or under 5 if that zero is sharp. The strongest peak of energy loss can lie far higher. Over 8 eV ε₁ often grazes zero, so the plasmon can be many eV wide, and another zero could have counted. Its energy hasn't been tested against measurement."], "structure": {"cell": {"a": 7.413, "b": 12.727, "c": 7.511, "beta": 108.65}, "sites": [["Sn", "4i", 0.2743, 0, 0.7772], ["Sn", "8j", 0.2505, 0.3261, 0.772], ["Sb", "2a", 0, 0, 0], ["As", "4g", 0, 0.3325, 0], ["Te", "2d", 0, 0.5, 0.5], ["Te", "4h", 0, 0.1629, 0.5]], "relaxed_in": "r²SCAN+rVV10", "starting_structure": "a calculated one from the Alexandria database"}, "values": {"unscreened_plasma_energy_of_free_electrons_eV": 5.54, "least_unscreened_plasma_energy_over_polarisations_eV": 5.08, "polarisation_of_plasmon_and_onset": "in the direction in which the crystal conducts best", "lowest_plasmon_eV": 15.32, "interband_onset_eV": null, "reflectance_percent": {"450 nm": 76, "550 nm": 71, "633 nm": 74, "650 nm": 75}, "permittivity_at_633_nm": {"ε1": -21, "ε2": 35}, "dip_in_reflectance": {"wavelength_nm": 530, "reflectance_percent": 71}, "interband_ε2": {"0.5 eV": 54, "0.75 eV": 12, "1 eV": 9.8, "1.25 eV": 32, "1.5 eV": 68, "2 eV": 33, "3 eV": 13, "5 eV": 2.9}, "plasmonic_quality_−ε1/ε2_at_633_nm": 0.62, "colour_CIELAB": {"L*": 88, "a*": 2, "b*": -3, "C*": 4}, "sunlight_absorbed_by_an_opaque_piece_percent": 28, "daylight_through_a_10_nm_film_percent": 12, "width_of_hyperbolic_range_eV": 0.0, "absorption_of_a_small_sphere_in_water_um2_per_um3": {"400 to 700 nm": 7.9, "700 to 1350 nm": 3.2}, "mean_interband_ε2_from_800_to_2500_nm": 29}, "ground_state": {"method": "r²SCAN+rVV10", "program": "dft", "energy_above_hull_meV_per_atom": 40, "magnetic_order": "none"}, "notes_on_the_results": {"notes": ["The free electrons' plasma energy is 5.54 eV (5.9 at 22° from a, 5.6 along b and 5.1 at 41° from c). The plasmon is given for light polarised in the direction in which the crystal conducts best. That polarisation's ε₁ first rises through zero at 1.06 eV, but with an ε₂ of 12 that is too damped to count as a plasmon. The lowest zero that is sharp, or has little loss, is the plasmon at 15.32 eV.", "Up to 8 eV, the mean ε₂ of the transitions between bands has local peaks of 69 at 1.6 eV and 5.3 at 6.4 eV. For light polarised in the direction in which the crystal conducts best, the ε₂ of the transitions between bands is already over 1 at 0.3 eV, the lowest energy that is looked at, so no onset is given. A clear window, in which it stays under 1 just above the plasmon, is looked for only where the plasmon lies under 5 eV.", "Between 0.5 and 5 eV, a small sphere of it in water absorbs with its most prominent peak at 4.87 eV, where its cross-section for each volume is 179 μm² per μm³ and ε is −3.3 + 2.8i for the polarisation that absorbs most. The sphere's plasmon needs ε₁ near −3.5 and a small ε₂.", "From 0.94 eV to 1.06 eV, ε₁ is negative for one polarisation and positive for another. But to count as hyperbolic it has to be larger in size than ε₂ in both, and no such range is 0.05 eV wide. Within that stretch it comes nearest at 1.01 eV, where ε is −8.5 + 11i at 20° from a and 12 + 17i at 38° from c."]}, "run_times": {"this_property": ["r²SCAN+rVV10 single point with independent-particle optics (12 atoms, 192 k-points, 96-point k-mesh for the optics, 182 bands, k·p interpolation between the k-points): 81 s on 16 vCPUs (Intel Xeon)."]}}